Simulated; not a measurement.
{"formula": "NaBe2AsH2", "space_group": "P2_1/m", "property": "relaxed structure and formation energy", "method": {"name": "r²SCAN", "program": "dft", "known_error": "On compounds other than oxides and halides in our tests, it missed measured formation enthalpies by 0.06 eV per atom and volumes by 1.6% on average. Its competing phases and elements may have used any of our builds. Put on one zero, their energies agreed within 0.13 meV per atom in nine of ten, but about one magnetic run in fifty ended in another state."}, "notes": ["A learned potential took the relaxation's first steps, and DFT finished it. No distortion of lower symmetry was looked for, except any that an order of spins or orbitals brings, so the crystal may be unstable against one.", "The hull is built from a list of measured and predicted phases of these elements, in the same method. Most of those were relaxed by a learned potential and then loosely by DFT, which in a few left the potential's cell as it was.", "The formation energy leaves out zero-point energy, which matters with so much hydrogen.", "A label such as H1 counts that element's sites, in the structure's order.", "The formation energy is relative to bcc Na, hcp Be, black As (not its usual form) and H₂ molecules.", "Our list of phases has no other structure of this formula, so none was compared.", "The gap in r²SCAN is typically 20 to 30% too narrow, by our tests."], "structure": {"cell": {"a": 6.359, "b": 4.358, "c": 6.514, "beta": 114.48}, "sites": [["Na", "2e", 0.1986, 0.25, 0.4129], ["Be", "4f", 0.3449, 0.5007, 0.0588], ["As", "2e", 0.6835, 0.25, 0.2555], ["H", "2e", 0.173, 0.25, 0.0225], ["H", "2e", 0.6959, 0.25, 0.8048]], "relaxed_in": "r²SCAN", "before_relaxation": {"source": "a calculated one from the Alexandria database", "space_group": "P2_1/m", "cell": {"a": 6.445, "b": 4.345, "c": 6.542, "beta": 115.41}, "sites": [["Na", "2e", 0.1922, 0.25, 0.3998], ["Be", "4f", 0.344, 0.5008, 0.0518], ["As", "2e", 0.6808, 0.25, 0.263], ["H", "2e", 0.1704, 0.25, 0.008], ["H", "2e", 0.7017, 0.25, 0.8149]]}}, "values": {"formation_energy_eV_per_atom": -0.327, "energy_above_hull_meV_per_atom": 0, "cohesive_energy_eV_per_atom": 3.03, "band_gap_eV": 3.09, "gap_is_direct": false, "least_direct_gap_eV": 3.25, "density_g_per_cm3": 2.38, "volume_Å3_per_atom": 13.69, "magnetic_order": "none", "dimensions_of_bonding": 3, "is_polar": false, "nearest_neighbours_Å": {"Be–H": 1.49, "Be–As": 2.26, "Na–H": 2.48}, "neighbours": {"Na": "3 H (1 at 2.48 and 2 at 2.83 Å) and 3 As (2 at 2.94 and 1 at 3.00 Å) [1 more As at 3.63 Å]", "Be": "2 H at 1.49 Å (109° apart), 2 Be at 2.17 and 2.19 Å and 2 As at 2.26 and 2.28 Å [BeH₂As₂ tetrahedron, angles 101 to 116°]", "As": "4 Be (2 at 2.26 and 2 at 2.28 Å) and 3 Na (2 at 2.94 and 1 at 3.00 Å)", "H1": "2 Be at 1.49 Å (94° apart) and 1 Na at 2.48 Å", "H2": "2 Be at 1.49 Å (93° apart) and 2 Na at 2.83 Å"}, "shortest_distances_of_other_pairs_Å": {"Na–Be": 3.03, "Na–Na": 3.85}, "lowest_mixture_of_other_formulas": [{"formula": "BeH2", "space_group": "Ibam", "share_of_atoms": 0.5, "formation_energy_eV_per_atom": -0.09, "structure_is_from": "the Materials Project"}, {"formula": "NaBeAs", "space_group": "P6_3/mmc", "share_of_atoms": 0.5, "formation_energy_eV_per_atom": -0.533, "structure_is_from": "the Materials Project"}], "energy_above_that_mixture_meV_per_atom": -15}, "notes_on_the_results": {"notes": ["Through its 3 As and 3 H, Na shares edges with 4 Na and 2 Be, and corners with 14 Be. Through its 2 As and 2 H, Be shares edges with 1 Na and 3 Be, and corners with 7 Na and 2 Be (Be–As–Be 91°).", "The relaxed crystal is itself among the listed phases, one from Alexandria.", "No moments survive from a start with parallel spins.", "The band gap is indirect, from Γ to a point near k = (0, 0.33, 0). The least direct gap lies at the zone-boundary point k = (0, 0, 0.5). Here k is in the reciprocal axes of the conventional cell."]}, "run_times": {"relaxation_and_ground_state": ["The learned potential PET-MAD, first guess at the structure, which DFT may not use (12 atoms): 12 s on 4 vCPUs (Intel Xeon).", "r²SCAN single point, 2 runs (12 atoms): 10 s (60 k-points, spin-polarised) and 12 s (252 k-points) on 4 vCPUs (Intel Xeon).", "r²SCAN relaxation (12 atoms, 60 k-points, 7 steps): 17 s on 4 vCPUs (Intel Xeon).", "r²SCAN single point with band energies (12 atoms, 60 k-points, bands at 136 k-points): 5 s on 16 vCPUs (Intel Xeon).", "r²SCAN single point with band energies, 2 runs (12 atoms, 60 k-points): 8 s (bands at 45 k-points) and 8 s (bands at 10 k-points) on 4 vCPUs (Intel Xeon).", "Together these used 5.8 vCPU-minutes."]}}